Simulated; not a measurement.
{"formula": "AgIn5Se8", "space_group": "P-42m", "property": "point defect", "of": {"defect": "interstitial In"}, "method": {"name": "r²SCAN+rVV10 supercell at one k-point, searched from several starting structures in PBEsol, corrected for its size, and set against HSE06's band edges", "program": "VASP 6.6.1, with our DFT code for the band edges and the permittivity, and pydefect 0.10.1 for the correction"}, "notes": ["Charges from +3 to +1 were calculated, in a supercell of 56 atoms whose images lie 11.6 Å apart. There, at one mean-value k-point, away from Γ, VASP relaxed 21 defect structures with PBEsol, and then, with r²SCAN+rVV10, the best at each charge that the defect held. A relaxation stops, often at its first step in the second functional, once it is predicted to gain under 4 meV more in the first or 8 meV in the second, and that gain is counted. One that runs out of steps may have up to 50 meV left. The size correction (after Kumagai and Oba) uses a static permittivity of 10.4 to 11.5 by axis.", "The remaining notes are on the crystal's structure and ground state.", "A real form can lie above another if it is made at high pressure or temperature. DFT can also misrank two forms, as r²SCAN puts rutile above anatase, and hcp Co above bcc.", "r²SCAN+rVV10 puts Cu's and Ag's filled d levels too high, so such a compound's gap is typically 0.6 to 1.1 eV too narrow, and can close."], "caution": "Some of these results are doubtful; see the notes after them.", "values": {"host_band_gap_eV": 1.18, "stable_charges": [3, 2, 1, 0], "further_charges_may_be_stable": true, "transition_levels": [{"charges": "+3/+2", "above_valence_band_eV": 1.04, "below_conduction_band_eV": 0.14, "kind": "shallow donor"}, {"charges": "+2/+1", "above_valence_band_eV": 1.12, "below_conduction_band_eV": 0.06, "kind": "shallow donor"}, {"charges": "+1/0", "above_valence_band_eV": 1.17, "below_conduction_band_eV": 0.02, "kind": "shallow donor"}], "formation_energy_with_fermi_level_at_valence_band_top_eV": {"+3": -1.84, "+2": -0.8, "+1": 0.32, "0": 1.49}, "formation_energy_with_fermi_level_in_mid_gap_eV": -0.06, "growth_for_these_energies": {"favours_the_defect": "most", "chemical_potentials_from_elements_at_0_K_eV": {"In": -0.66}, "in_equilibrium_with": ["elemental Ag", "solid AgIn₃Se₅ (structure by analogy)", "solid In₂Se₃ (structure by analogy)"]}, "opposite_growth": {"chemical_potentials_from_elements_at_0_K_eV": {"In": -1.69}, "in_equilibrium_with": ["elemental Se", "solid In₂Se₃ (structure by analogy)"], "adds_to_formation_energy_eV": 1.02}}, "structure": {"cell": {"a": 5.799, "c": 11.761}, "sites": [["Ag", "1a", 0, 0, 0], ["In", "1b", 0.5, 0.5, 0.5], ["In", "4m", 0, 0.5, 0.2453], ["Se", "4n", 0.225, 0.225, 0.3883], ["Se", "4n", 0.2754, 0.2754, 0.8836]], "relaxed_in": "r²SCAN+rVV10", "starting_structure": "a measured one from the Crystallography Open Database"}, "ground_state": {"method": "r²SCAN+rVV10", "program": "our DFT code", "energy_above_hull_meV_per_atom": 6, "magnetic_order": "none"}, "notes_on_the_results": {"notes": ["Aligned by the mean electrostatic potential, HSE06's valence-band top lies 0.36 eV below r²SCAN+rVV10's, and its conduction-band bottom 0.19 eV above r²SCAN+rVV10's, whose gap is 0.63 eV with the supercell's settings. Unless it is said below, a deep level stays put while those edges move, so its depth changes by that edge's shift.", "The level (+3/+2) is shallow: no deeper state of its electron was found by a search that began in PBEsol, and a hydrogen-like model with a calculated band mass of 0.14 free-electron masses binds it by roughly 0.14 eV. The level (+2/+1) is shallow: no deeper state of its electron was found by a search that began in PBEsol, and a hydrogen-like model with a calculated band mass of 0.14 free-electron masses binds it by roughly 0.063 eV. The level (+1/0) is shallow: no supercell had that charge, and a hydrogen-like model with a calculated band mass of 0.14 free-electron masses binds it by roughly 0.016 eV.", "At a charge of +3, it has 4 Se at 2.61 to 2.64 Å, and one Ag atom has moved 4.3 Å away from it.", "At a charge of +1 it or the atoms near it can rearrange, but the best such structure that was found misses being stable by 0.32 eV where it comes nearest: it has 3 Se at 2.73 to 2.81 Å, 1 Ag at 3.06 Å and 2 In at 3.19 Å.", "These energies put the crystal 2 meV per atom above its competing phases of other formulas, which is within the functional's error, so it is taken as level with them, which narrows the chemical potentials' range or fixes them. From its element at 0 K, whatever else that would form, it costs 0.66 eV less.", "No run was made at a charge of 0, so a deeper state there isn't ruled out. No run was made at a negative charge, since the search stops where PBEsol shows no level of the defect's own for more electrons, so such a state isn't ruled out. At charges of +3 and +1, six of the structures began with this In exchanged with a nearby Ag, or in a further void, between cations. Low-lying results were relaxed at neighbouring charges too. The promising ones were relaxed with r²SCAN+rVV10 too, and were to count only where they lay over 0.05 eV below the best other structure. In VASP's runs with r²SCAN+rVV10, those led to a lower structure than the rest of the search did, by 0.38 eV at +3. At +3 this In has taken the place of one Ag, and lies 0.10 Å from that site. So the defect is there really In on Ag's site, with an interstitial Ag 4.37 Å away. At +3 that Ag has 4 Se at 2.57 to 2.70 Å. No barrier between the forms was calculated, so a higher one may persist, with other levels. With a shallow or a trapped carrier, the defect keeps the form that it has at the charge which binds that carrier. The distortions that might trap a carrier at +3 were sought only on the In and the atoms nearest it, which needn't include the displaced Ag. Once this In has the site of one Ag, and that atom lies about 4.5 Å away or more, the two are taken as separate defects, and aren't counted here. Those may together cost less.", "Where this defect's charge is +3, an atom has left its site, or a carrier lies some way off, so the defect has no clear centre. The size correction's point charge is then put at whichever of several places, among the defect's parts, makes the correction largest. One point charge describes so extended a defect only roughly, so that energy and its levels are less sure.", "With the Fermi level less than 0.61 eV above the valence-band top its energy is below zero, so it would form until it had pushed the Fermi level back.", "The size correction reaches 1.9 eV, so the energy at a charge of +3 is less sure. Only its likeliest places were calculated, so a lower one may have been missed. Only the nearest neighbours are listed, so longer bonds may be left out.", "The remaining notes are on the crystal's structure and ground state.", "The crystal lies 6 meV per atom above another structure of this formula, one built by analogy with a form of AgIn₅S₈, in space group F-43m."], "on_the_method": {"known_error": "This sort of defect wasn't checked systematically, but donors' levels deeper than 0.1 eV were 0.4 eV from measured ones on average, and anion vacancies' 0.6 eV; formation energies were 0.5 eV off for Schottky and Frenkel pairs, nearly all in halides, and a like calculation of neutral oxygen vacancies was 0.8 eV off."}}, "run_times": {"this_property": ["Our DFT code, r²SCAN single point, 2 runs (14 atoms): 17 s (32 k-points) and 29 s (100 k-points) on 4 vCPUs (AMD EPYC).", "Our DFT code, r²SCAN single point with band energies (14 atoms, 64 k-points, bands at 59 k-points): 21 s on 16 vCPUs (AMD EPYC).", "Our DFT code, r²SCAN single point with band energies (14 atoms, 64 k-points, bands at 14 k-points): 31 s on 4 vCPUs (AMD EPYC).", "Our DFT code, HSE06 single point with band energies (14 atoms, 75 k-points, bands at 2 k-points): 4.1 min on 16 vCPUs (AMD EPYC).", "Our DFT code, r²SCAN single point with band energies (14 atoms, 75 k-points, bands at 4 k-points): 15 s on 4 vCPUs (AMD EPYC).", "Our DFT code, r²SCAN DFPT Γ-point phonons, permittivity and Born charges with their ground state (14 atoms, 100 k-points, 405-point k-mesh for the density and further k-points of its own for the field's response): 4.1 min on 16 vCPUs (AMD EPYC).", "pydefect, finite-size charge corrections, 25 runs: 2 to 5 s each on 4 vCPUs (AMD EPYC), summing to 66 s.", "Its runs, timed or not, include those on the perfect crystal, and any on an element, but not those behind its hull of competing phases."]}}